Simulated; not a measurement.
{"formula": "Ce3Ru2Au2Si4", "space_group": "Immm", "property": "electric field gradients and quadrupole couplings", "method": {"name": "r²SCAN", "program": "dft", "known_error": "These runs use the DFT code's usual PAW data, as the ground state did."}, "notes": ["The gradients are for atoms at rest. Vzz is the tensor's principal value of largest size. A coupling is the size of eQVzz/h, for the isotope's tabulated quadrupole moment Q (Stone, IAEA, INDC(NDS)-0833, 2021). A site's number counts its element's sites in the structure's order.", "Spin–orbit coupling is left out, which can move the gradients at and beside Ce and Au. In our tests it moved some heavy elements' by next to nothing, and Bi's in Bi₂Se₃ by over half.", "The gradients are those of the magnetic state, whose order, uneven filling of the orbitals or slight distortion can give a site a gradient or an asymmetry that the structure's symmetry forbids. Where it makes a site's atoms differ, the largest is given. An NQR line leaves out the hyperfine field of that order, which would split it.", "The remaining notes are on the crystal's structure and ground state.", "r²SCAN leaves the 4f electron of trivalent Ce at the Fermi level, which can make an insulator a metal. A partly filled 4f shell has several states in r²SCAN, and a calculation can end in one that is up to 0.1 eV per atom above the lowest.", "r²SCAN can give a metal moments that are too large, or that the real one lacks, and can choose the wrong order."], "caution": "Some of these results are doubtful; see the notes after them.", "values": {"sites": {"Ce1": {"Vzz_1e21_V_per_m2": null}, "Ce2": {"Vzz_1e21_V_per_m2": null}, "Ru": {"Vzz_1e21_V_per_m2": 8.14, "asymmetry": 0.1, "isotope": "101Ru", "quadrupole_coupling_size_MHz": 90.5, "highest_NQR_line_MHz": 27.1}, "Au": {"Vzz_1e21_V_per_m2": 38.6, "asymmetry": 0.15, "Vzz_axis": "along a", "isotope": "197Au", "quadrupole_coupling_size_MHz": 510, "highest_NQR_line_MHz": 256}, "Si1": {"Vzz_1e21_V_per_m2": 1.78, "asymmetry": 0.39}, "Si2": {"Vzz_1e21_V_per_m2": 1.14, "asymmetry": 0.53}}}, "structure": {"cell": {"a": 4.236, "b": 4.268, "c": 24.302}, "sites": [["Ce", "2a", 0, 0, 0], ["Ce", "4j", 0.5, 0, 0.3473], ["Ru", "4i", 0, 0, 0.2494], ["Au", "4j", 0.5, 0, 0.1006], ["Si", "4i", 0, 0, 0.4511], ["Si", "4j", 0.5, 0, 0.2046]], "relaxed_in": "r²SCAN", "starting_structure": "a calculated one from the Open Quantum Materials Database"}, "ground_state": {"method": "r²SCAN", "program": "dft", "energy_above_hull_meV_per_atom": 0, "magnetic_order": "antiferromagnetic", "kind_of_order_is_decided_in_this_method": false}, "notes_on_the_results": {"notes": ["In 10²¹ V/m², Vzz comes out as −1.69 (asymmetry 0.22) at Ce1 and −4.62 (asymmetry 0.50) at Ce2. That isn't given as a value, since the f shell may be partly filled, and this calculation can't be relied on for which of its orbitals are filled.", "The gradient at Au is less sure than the known error says. Those of linear gold(I) were 11 to 38% too small, and those of square-planar gold(III) up to 1.9 mm/s off, most of all where the measured one is near zero.", "At Ru, Si1 and Si2, a coarser mesh of k-points may change the gradient by up to a quarter, or by 0.04 × 10²¹ V/m² where it is small.", "The remaining notes are on the crystal's structure and ground state.", "The magnetic order is undecided, since the lowest states are too close to rank with confidence."]}, "run_times": {"this_property": ["r²SCAN single point with electric field gradients, 3 runs (22 atoms, 480 k-points, spin-polarised): 3.8 to 9.3 min each on 16 vCPUs (Intel Xeon), summing to 20 min.", "r²SCAN search for the lowest filling of the orbitals with electric field gradients (22 atoms, 480 k-points, spin-polarised): 35 min on 16 vCPUs (Intel Xeon).", "r²SCAN single point with electric field gradients on a coarser k-mesh as a check, 3 runs (22 atoms, 225 k-points, spin-polarised): 2.6 to 5.3 min each on 16 vCPUs (Intel Xeon), summing to 11 min.", "r²SCAN search for the lowest filling of the orbitals with electric field gradients on a coarser k-mesh as a check (22 atoms, 225 k-points, spin-polarised): 18 min on 16 vCPUs (Intel Xeon).", "Together these used 23 vCPU-hours."]}}